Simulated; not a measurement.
{"formula": "BaAlF5", "space_group": "P2_12_12_1", "property": "shifts of the vibrations at Γ with pressure", "method": {"name": "harmonic modes at Γ, from force constants by perturbation theory in r²SCAN, in cells with 2% less and more volume, with the shape and atoms relaxed", "program": "The DFT code, with our own scripts for the modes and their slopes", "known_error": "In our tests on 14 insulators without moments, half of 62 measured slopes, all under 10 cm⁻¹ per GPa, were met within 0.4, and nine in ten within 1.1."}, "notes": ["A Grüneisen parameter is −d ln ν/d ln V, and a slope is that times the frequency over the bulk modulus, both at zero pressure and 0 K.", "Under 50 cm⁻¹ neither a Grüneisen parameter nor a slope counts as a value, since a small error in the forces can change them much.", "In our tests, two codes' Grüneisen parameters differed by up to 0.15 for lines above 170 cm⁻¹, and mostly by up to 0.4 for those from 90 to 150, and none under 90 was compared. For a line near 90 cm⁻¹ that pressure softens fast, they were −5.9 and −4.4.", "Polar modes are taken at their transverse frequencies.", "The remaining notes are on the crystal's structure and ground state.", "The gap of a halide in r²SCAN is typically 25 to 35% too narrow, by our tests."], "caution": "Some of these results are doubtful; see the notes after them.", "structure": {"cell": {"a": 4.873, "b": 5.625, "c": 13.695}, "sites": [["Ba", "4a", 0.2272, 0.1592, 0.3422], ["Al", "4a", 0.1787, 0.1492, 0.0841], ["F", "4a", 0.0269, 0.8444, 0.4988], ["F", "4a", 0.0495, 0.8999, 0.0197], ["F", "4a", 0.1074, 0.6492, 0.3318], ["F", "4a", 0.15, 0.0484, 0.667], ["F", "4a", 0.2008, 0.5954, 0.6483]], "relaxed_in": "r²SCAN", "starting_structure": "a measured one from the Crystallography Open Database"}, "values": {"highest_mode_slope_cm-1_per_GPa": 7.2, "highest_mode_gruneisen_parameter": 0.43, "least_gruneisen_parameter_of_modes_from_50_cm-1": null, "modes": [{"frequency_cm-1": 42, "symmetry": "A", "allowed_in": "Raman", "gruneisen_parameter": null, "slope_cm-1_per_GPa": null, "kinetic_energy_and_motion": "F 48%, Ba 39%"}, {"frequency_cm-1": 54, "symmetry": "A", "allowed_in": "Raman", "gruneisen_parameter": 1.0, "slope_cm-1_per_GPa": 1.2, "kinetic_energy_and_motion": "Ba 74%, F 21%"}, {"frequency_cm-1": 56, "symmetry": "B1", "allowed_in": "Raman and infrared", "gruneisen_parameter": 4.2, "slope_cm-1_per_GPa": 5.6, "kinetic_energy_and_motion": "Ba 46%, F 41%"}, {"frequency_cm-1": 66, "symmetry": "B1", "allowed_in": "Raman and infrared", "gruneisen_parameter": 0.9, "slope_cm-1_per_GPa": 1.5, "kinetic_energy_and_motion": "Ba 88%"}, {"frequency_cm-1": 79, "symmetry": "A", "allowed_in": "Raman", "gruneisen_parameter": null, "slope_cm-1_per_GPa": null, "kinetic_energy_and_motion": "F 53%, Ba 45%"}, {"frequency_cm-1": 79, "symmetry": "B3", "allowed_in": "Raman and infrared", "gruneisen_parameter": null, "slope_cm-1_per_GPa": null, "kinetic_energy_and_motion": "F 63%, Ba 31%"}, {"frequency_cm-1": 83, "symmetry": "B2", "allowed_in": "Raman and infrared", "gruneisen_parameter": 0.4, "slope_cm-1_per_GPa": 0.7, "kinetic_energy_and_motion": "Ba 89%"}, {"frequency_cm-1": 87, "symmetry": "B3", "allowed_in": "Raman and infrared", "gruneisen_parameter": 2.8, "slope_cm-1_per_GPa": 5.6, "kinetic_energy_and_motion": "Ba 67%, F 30%"}, {"frequency_cm-1": 95, "symmetry": "B2", "allowed_in": "Raman and infrared", "gruneisen_parameter": 2.7, "slope_cm-1_per_GPa": 5.9, "kinetic_energy_and_motion": "Ba 84%, F 16%"}, {"frequency_cm-1": 110, "symmetry": "B2", "allowed_in": "Raman and infrared", "gruneisen_parameter": 2.8, "slope_cm-1_per_GPa": 7.2, "kinetic_energy_and_motion": "F 58%, Ba 37%"}, {"frequency_cm-1": 112, "symmetry": "A", "allowed_in": "Raman", "gruneisen_parameter": 1.8, "slope_cm-1_per_GPa": 4.7, "kinetic_energy_and_motion": "Ba 53%, F 47%"}, {"frequency_cm-1": 112, "symmetry": "B1", "allowed_in": "Raman and infrared", "gruneisen_parameter": 3.2, "slope_cm-1_per_GPa": 8.3, "kinetic_energy_and_motion": "F 65%, Ba 32%"}, {"frequency_cm-1": 118, "symmetry": "B3", "allowed_in": "Raman and infrared", "gruneisen_parameter": 2.8, "slope_cm-1_per_GPa": 7.7, "kinetic_energy_and_motion": "F 53%, Ba 42%"}, {"frequency_cm-1": 118, "symmetry": "A", "allowed_in": "Raman", "gruneisen_parameter": 1.9, "slope_cm-1_per_GPa": 5.4, "kinetic_energy_and_motion": "F 60%, Ba 36%"}, {"frequency_cm-1": 122, "symmetry": "B1", "allowed_in": "Raman and infrared", "gruneisen_parameter": 2.9, "slope_cm-1_per_GPa": 8.2, "kinetic_energy_and_motion": "F 66%, Ba 29%"}, {"frequency_cm-1": 128, "symmetry": "B3", "allowed_in": "Raman and infrared", "gruneisen_parameter": 1.9, "slope_cm-1_per_GPa": 5.6, "kinetic_energy_and_motion": "Ba 59%, F 39%"}, {"frequency_cm-1": 132, "symmetry": "B2", "allowed_in": "Raman and infrared", "gruneisen_parameter": 2.3, "slope_cm-1_per_GPa": 7.2, "kinetic_energy_and_motion": "F 74%, Ba 18%"}, {"frequency_cm-1": 132, "symmetry": "A", "allowed_in": "Raman", "gruneisen_parameter": 1.5, "slope_cm-1_per_GPa": 4.6, "kinetic_energy_and_motion": "F 74%, Ba 21%"}, {"frequency_cm-1": 135, "symmetry": "B2", "allowed_in": "Raman and infrared", "gruneisen_parameter": 1.9, "slope_cm-1_per_GPa": 6.0, "kinetic_energy_and_motion": "F 80%, Al 17%"}, {"frequency_cm-1": 137, "symmetry": "B1", "allowed_in": "Raman and infrared", "gruneisen_parameter": 2.6, "slope_cm-1_per_GPa": 8.3, "kinetic_energy_and_motion": "F 69%, Ba 25%"}, {"frequency_cm-1": 137, "symmetry": "B3", "allowed_in": "Raman and infrared", "gruneisen_parameter": 2.5, "slope_cm-1_per_GPa": 8.2, "kinetic_energy_and_motion": "F 90%"}, {"frequency_cm-1": 139, "symmetry": "B3", "allowed_in": "Raman and infrared", "gruneisen_parameter": 1.9, "slope_cm-1_per_GPa": 6.3, "kinetic_energy_and_motion": "F 69%, Ba 25%"}, {"frequency_cm-1": 149, "symmetry": "A", "allowed_in": "Raman", "gruneisen_parameter": 2.7, "slope_cm-1_per_GPa": 9.6, "kinetic_energy_and_motion": "F 66%, Ba 28%"}, {"frequency_cm-1": 163, "symmetry": "B2", "allowed_in": "Raman and infrared", "gruneisen_parameter": 0.6, "slope_cm-1_per_GPa": 2.3, "kinetic_energy_and_motion": "F 92%"}, {"frequency_cm-1": 163, "symmetry": "B1", "allowed_in": "Raman and infrared", "gruneisen_parameter": 1.3, "slope_cm-1_per_GPa": 5.0, "kinetic_energy_and_motion": "F 86%"}, {"frequency_cm-1": 180, "symmetry": "B1", "allowed_in": "Raman and infrared", "gruneisen_parameter": 0.83, "slope_cm-1_per_GPa": 3.5, "kinetic_energy_and_motion": "F 88%"}, {"frequency_cm-1": 185, "symmetry": "B2", "allowed_in": "Raman and infrared", "gruneisen_parameter": 1.83, "slope_cm-1_per_GPa": 8.0, "kinetic_energy_and_motion": "F 91%"}, {"frequency_cm-1": 199, "symmetry": "B3", "allowed_in": "Raman and infrared", "gruneisen_parameter": 1.07, "slope_cm-1_per_GPa": 5.0, "kinetic_energy_and_motion": "F 90%"}, {"frequency_cm-1": 202, "symmetry": "A", "allowed_in": "Raman", "gruneisen_parameter": 1.32, "slope_cm-1_per_GPa": 6.2, "kinetic_energy_and_motion": "F 95%"}, {"frequency_cm-1": 207, "symmetry": "B1", "allowed_in": "Raman and infrared", "gruneisen_parameter": 1.1, "slope_cm-1_per_GPa": 5.3, "kinetic_energy_and_motion": "F 91%"}, {"frequency_cm-1": 211, "symmetry": "B2", "allowed_in": "Raman and infrared", "gruneisen_parameter": 1.07, "slope_cm-1_per_GPa": 5.3, "kinetic_energy_and_motion": "F 91%"}, {"frequency_cm-1": 230, "symmetry": "A", "allowed_in": "Raman", "gruneisen_parameter": 1.26, "slope_cm-1_per_GPa": 6.8, "kinetic_energy_and_motion": "F 87%"}, {"frequency_cm-1": 237, "symmetry": "B3", "allowed_in": "Raman and infrared", "gruneisen_parameter": 1.24, "slope_cm-1_per_GPa": 6.9, "kinetic_energy_and_motion": "F 78%, Al 17%"}, {"frequency_cm-1": 243, "symmetry": "B1", "allowed_in": "Raman and infrared", "gruneisen_parameter": 0.9, "slope_cm-1_per_GPa": 5.1, "kinetic_energy_and_motion": "F 97%"}, {"frequency_cm-1": 243, "symmetry": "B2", "allowed_in": "Raman and infrared", "gruneisen_parameter": 0.99, "slope_cm-1_per_GPa": 5.7, "kinetic_energy_and_motion": "F 93%"}, {"frequency_cm-1": 256, "symmetry": "B3", "allowed_in": "Raman and infrared", "gruneisen_parameter": 0.54, "slope_cm-1_per_GPa": 3.2, "kinetic_energy_and_motion": "F 98%"}, {"frequency_cm-1": 260, "symmetry": "A", "allowed_in": "Raman", "gruneisen_parameter": 0.65, "slope_cm-1_per_GPa": 4.0, "kinetic_energy_and_motion": "F 97%"}, {"frequency_cm-1": 272, "symmetry": "A", "allowed_in": "Raman", "gruneisen_parameter": 0.97, "slope_cm-1_per_GPa": 6.2, "kinetic_energy_and_motion": "F 95%"}, {"frequency_cm-1": 285, "symmetry": "B3", "allowed_in": "Raman and infrared", "gruneisen_parameter": 1.13, "slope_cm-1_per_GPa": 7.6, "kinetic_energy_and_motion": "F 89%"}, {"frequency_cm-1": 292, "symmetry": "A", "allowed_in": "Raman", "gruneisen_parameter": 0.63, "slope_cm-1_per_GPa": 4.3, "kinetic_energy_and_motion": "F 93%"}, {"frequency_cm-1": 294, "symmetry": "B3", "allowed_in": "Raman and infrared", "gruneisen_parameter": 0.28, "slope_cm-1_per_GPa": 1.9, "kinetic_energy_and_motion": "F 92%"}, {"frequency_cm-1": 306, "symmetry": "B2", "allowed_in": "Raman and infrared", "gruneisen_parameter": 0.47, "slope_cm-1_per_GPa": 3.4, "kinetic_energy_and_motion": "F 99%"}, {"frequency_cm-1": 308, "symmetry": "B1", "allowed_in": "Raman and infrared", "gruneisen_parameter": 0.64, "slope_cm-1_per_GPa": 4.7, "kinetic_energy_and_motion": "F 98%"}, {"frequency_cm-1": 332, "symmetry": "A", "allowed_in": "Raman", "gruneisen_parameter": 0.53, "slope_cm-1_per_GPa": 4.1, "kinetic_energy_and_motion": "F 73%, Al 26%"}, {"frequency_cm-1": 340, "symmetry": "B3", "allowed_in": "Raman and infrared", "gruneisen_parameter": 0.75, "slope_cm-1_per_GPa": 6.0, "kinetic_energy_and_motion": "F 73%, Al 27%"}, {"frequency_cm-1": 343, "symmetry": "B2", "allowed_in": "Raman and infrared", "gruneisen_parameter": 0.81, "slope_cm-1_per_GPa": 6.5, "kinetic_energy_and_motion": "F 98%"}, {"frequency_cm-1": 347, "symmetry": "B1", "allowed_in": "Raman and infrared", "gruneisen_parameter": 0.76, "slope_cm-1_per_GPa": 6.2, "kinetic_energy_and_motion": "F 99%"}, {"frequency_cm-1": 347, "symmetry": "A", "allowed_in": "Raman", "gruneisen_parameter": 0.52, "slope_cm-1_per_GPa": 4.2, "kinetic_energy_and_motion": "F 99%"}, {"frequency_cm-1": 350, "symmetry": "B3", "allowed_in": "Raman and infrared", "gruneisen_parameter": 0.48, "slope_cm-1_per_GPa": 3.9, "kinetic_energy_and_motion": "F 97%"}, {"frequency_cm-1": 358, "symmetry": "B2", "allowed_in": "Raman and infrared", "gruneisen_parameter": 0.59, "slope_cm-1_per_GPa": 5.0, "kinetic_energy_and_motion": "F 96%"}, {"frequency_cm-1": 366, "symmetry": "B2", "allowed_in": "Raman and infrared", "gruneisen_parameter": 0.0, "slope_cm-1_per_GPa": 0.0, "kinetic_energy_and_motion": "F 79%, Al 20%"}, {"frequency_cm-1": 368, "symmetry": "B1", "allowed_in": "Raman and infrared", "gruneisen_parameter": 0.4, "slope_cm-1_per_GPa": 3.5, "kinetic_energy_and_motion": "F 85%"}, {"frequency_cm-1": 374, "symmetry": "B1", "allowed_in": "Raman and infrared", "gruneisen_parameter": 0.16, "slope_cm-1_per_GPa": 1.4, "kinetic_energy_and_motion": "F 72%, Al 27%"}, {"frequency_cm-1": 375, "symmetry": "A", "allowed_in": "Raman", "gruneisen_parameter": 0.51, "slope_cm-1_per_GPa": 4.5, "kinetic_energy_and_motion": "F 84%, Al 15%"}, {"frequency_cm-1": 384, "symmetry": "B3", "allowed_in": "Raman and infrared", "gruneisen_parameter": 0.51, "slope_cm-1_per_GPa": 4.6, "kinetic_energy_and_motion": "F 85%"}, {"frequency_cm-1": 390, "symmetry": "B1", "allowed_in": "Raman and infrared", "gruneisen_parameter": 0.43, "slope_cm-1_per_GPa": 4.0, "kinetic_energy_and_motion": "F 86%"}, {"frequency_cm-1": 398, "symmetry": "B2", "allowed_in": "Raman and infrared", "gruneisen_parameter": 0.47, "slope_cm-1_per_GPa": 4.4, "kinetic_energy_and_motion": "F 88%"}, {"frequency_cm-1": 412, "symmetry": "B2", "allowed_in": "Raman and infrared", "gruneisen_parameter": 0.32, "slope_cm-1_per_GPa": 3.0, "kinetic_energy_and_motion": "F 92%"}, {"frequency_cm-1": 413, "symmetry": "B1", "allowed_in": "Raman and infrared", "gruneisen_parameter": 0.4, "slope_cm-1_per_GPa": 3.9, "kinetic_energy_and_motion": "F 85%"}, {"frequency_cm-1": 416, "symmetry": "A", "allowed_in": "Raman", "gruneisen_parameter": 0.34, "slope_cm-1_per_GPa": 3.3, "kinetic_energy_and_motion": "F 90%"}, {"frequency_cm-1": 423, "symmetry": "B3", "allowed_in": "Raman and infrared", "gruneisen_parameter": 0.25, "slope_cm-1_per_GPa": 2.5, "kinetic_energy_and_motion": "F 92%"}, {"frequency_cm-1": 425, "symmetry": "B1", "allowed_in": "Raman and infrared", "gruneisen_parameter": 0.3, "slope_cm-1_per_GPa": 3.0, "kinetic_energy_and_motion": "F 94%; stretches Al–F"}, {"frequency_cm-1": 436, "symmetry": "A", "allowed_in": "Raman", "gruneisen_parameter": 0.18, "slope_cm-1_per_GPa": 1.8, "kinetic_energy_and_motion": "F 86%; stretches Al–F"}, {"frequency_cm-1": 437, "symmetry": "B2", "allowed_in": "Raman and infrared", "gruneisen_parameter": 0.32, "slope_cm-1_per_GPa": 3.3, "kinetic_energy_and_motion": "F 91%"}, {"frequency_cm-1": 440, "symmetry": "B3", "allowed_in": "Raman and infrared", "gruneisen_parameter": 0.33, "slope_cm-1_per_GPa": 3.4, "kinetic_energy_and_motion": "F 89%; stretches Al–F"}, {"frequency_cm-1": 492, "symmetry": "A", "allowed_in": "Raman", "gruneisen_parameter": 0.24, "slope_cm-1_per_GPa": 2.8, "kinetic_energy_and_motion": "F 76%, Al 23%; stretches Al–F"}, {"frequency_cm-1": 500, "symmetry": "B3", "allowed_in": "Raman and infrared", "gruneisen_parameter": 0.19, "slope_cm-1_per_GPa": 2.3, "kinetic_energy_and_motion": "F 82%, Al 17%; stretches Al–F"}, {"frequency_cm-1": 541, "symmetry": "A", "allowed_in": "Raman", "gruneisen_parameter": 0.47, "slope_cm-1_per_GPa": 6.0, "kinetic_energy_and_motion": "F 64%, Al 36%; stretches Al–F"}, {"frequency_cm-1": 547, "symmetry": "B3", "allowed_in": "Raman and infrared", "gruneisen_parameter": 0.56, "slope_cm-1_per_GPa": 7.1, "kinetic_energy_and_motion": "F 64%, Al 36%; stretches Al–F"}, {"frequency_cm-1": 547, "symmetry": "B2", "allowed_in": "Raman and infrared", "gruneisen_parameter": 0.24, "slope_cm-1_per_GPa": 3.1, "kinetic_energy_and_motion": "Al 68%, F 32%; stretches Al–F"}, {"frequency_cm-1": 553, "symmetry": "B1", "allowed_in": "Raman and infrared", "gruneisen_parameter": 0.44, "slope_cm-1_per_GPa": 5.7, "kinetic_energy_and_motion": "Al 56%, F 44%; stretches Al–F"}, {"frequency_cm-1": 558, "symmetry": "B1", "allowed_in": "Raman and infrared", "gruneisen_parameter": 0.26, "slope_cm-1_per_GPa": 3.5, "kinetic_energy_and_motion": "F 61%, Al 39%; stretches Al–F"}, {"frequency_cm-1": 576, "symmetry": "B2", "allowed_in": "Raman and infrared", "gruneisen_parameter": 0.22, "slope_cm-1_per_GPa": 3.0, "kinetic_energy_and_motion": "F 92%; stretches Al–F"}, {"frequency_cm-1": 587, "symmetry": "B1", "allowed_in": "Raman and infrared", "gruneisen_parameter": 0.37, "slope_cm-1_per_GPa": 5.1, "kinetic_energy_and_motion": "F 86%; stretches Al–F"}, {"frequency_cm-1": 601, "symmetry": "B2", "allowed_in": "Raman and infrared", "gruneisen_parameter": 0.29, "slope_cm-1_per_GPa": 4.2, "kinetic_energy_and_motion": "F 53%, Al 47%; stretches Al–F"}, {"frequency_cm-1": 615, "symmetry": "A", "allowed_in": "Raman", "gruneisen_parameter": 0.32, "slope_cm-1_per_GPa": 4.5, "kinetic_energy_and_motion": "F 52%, Al 48%; stretches Al–F"}, {"frequency_cm-1": 619, "symmetry": "B3", "allowed_in": "Raman and infrared", "gruneisen_parameter": 0.24, "slope_cm-1_per_GPa": 3.5, "kinetic_energy_and_motion": "Al 50%, F 50%; stretches Al–F"}, {"frequency_cm-1": 652, "symmetry": "B1", "allowed_in": "Raman and infrared", "gruneisen_parameter": 0.21, "slope_cm-1_per_GPa": 3.3, "kinetic_energy_and_motion": "Al 60%, F 39%; stretches Al–F"}, {"frequency_cm-1": 657, "symmetry": "A", "allowed_in": "Raman", "gruneisen_parameter": 0.24, "slope_cm-1_per_GPa": 3.7, "kinetic_energy_and_motion": "Al 60%, F 40%; stretches Al–F"}, {"frequency_cm-1": 658, "symmetry": "B3", "allowed_in": "Raman and infrared", "gruneisen_parameter": 0.25, "slope_cm-1_per_GPa": 3.8, "kinetic_energy_and_motion": "Al 62%, F 38%; stretches Al–F"}, {"frequency_cm-1": 703, "symmetry": "B2", "allowed_in": "Raman and infrared", "gruneisen_parameter": 0.43, "slope_cm-1_per_GPa": 7.2, "kinetic_energy_and_motion": "Al 59%, F 40%; stretches Al–F"}], "bulk_modulus_GPa": 43, "percent_change_of_axes_for_1_percent_of_volume": {"a": 0.71, "b": 0.07, "c": 0.22}}, "ground_state": {"method": "r²SCAN", "program": "dft", "energy_above_hull_meV_per_atom": 0, "magnetic_order": "none"}, "notes_on_the_results": {"notes": ["The lines at 79 and 79 cm⁻¹ move too unevenly on the two sides to have a single slope. Squeezing and stretching give Grüneisen parameters of 7.52 and 4.46 at 79 cm⁻¹; 4.67 and 2.43 at 79 cm⁻¹. Any other figure for such a line is the mean of the two sides', and counts as no value.", "A separate calculation of its harmonic spectrum, by frozen waves, found no imaginary mode at its own wavevectors."]}, "run_times": {"this_property": ["r²SCAN relaxation in a fixed cell, 8 runs (28 atoms, 100 k-points): from 19 s (2 steps) to 46 s (5 steps) on 16 vCPUs (AMD EPYC), summing to 4.4 min.", "r²SCAN DFPT Γ-point phonons with their ground state, 3 runs (28 atoms, 24 k-points): 68 to 85 s each on 16 vCPUs (AMD EPYC), summing to 3.7 min.", "Together these used 2.2 vCPU-hours."]}}